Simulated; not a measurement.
{"formula": "BaTiO3", "space_group": "R3m", "property": "point defect", "of": {"defect": "interstitial Ba"}, "method": {"name": "r²SCAN supercell at one k-point, searched from several starting structures in PBEsol, relaxed in VASP, given its energies by single points in our DFT code, corrected for its size, and set against HSE06's band edges, with VASP's changes of energy in a larger supercell of 130 atoms", "program": "VASP 6.6.1 for the supercells' structures, with our DFT code for their energies, our DFT code for the band edges and the permittivity, and pydefect 0.10.1 for the correction", "known_error": "This sort of defect wasn't checked systematically, but donors' levels deeper than 0.1 eV were 0.4 eV from measured ones on average, and anion vacancies' 0.6 eV; formation energies were 0.5 eV off for Schottky and Frenkel pairs, nearly all in halides, and a like calculation of neutral oxygen vacancies was 0.8 eV off; those tests had no larger supercell. All those tests but the oxygen vacancies' had VASP's energies for the supercells, and not our DFT code's. The cells weren't relaxed again in our DFT code, which would usually change the energies only slightly."}, "notes": ["Charges from +2 to 0 were calculated, in a supercell of 60 atoms whose images lie 9.8 Å apart. There, at one mean-value k-point, away from Γ, VASP relaxed twelve defect structures with PBEsol, and then, with r²SCAN, the best at each charge that the defect held. A relaxation stops, often at its first step in the second functional, once it is predicted to gain under 4 meV more in the first or 8 meV in the second, and that gain is counted. One that runs out of steps may have up to 50 meV left. The size correction (after Kumagai and Oba) uses a static permittivity of 24 to 46 by axis.", "O₂ is taken as no richer than at 1000 K and 1 bar, and all else is at 0 K.", "Only its likeliest places were calculated, so a lower one may have been missed. Only the nearest neighbours are listed, so longer bonds may be left out. In such a compound of Ti, HSE06's gap may be too wide as well as too narrow, and the levels' depths err with it. The edges' error also passes into the formation energies of charged states, and of those with a shallow or localised carrier.", "The remaining notes are on the crystal's structure and ground state.", "The gap in r²SCAN is typically 20 to 30% too narrow, by our tests."], "caution": "Some of these results are doubtful; see the notes after them.", "values": {"host_band_gap_eV": 3.96, "stable_charges": null, "transition_levels": [{"charges": "+2/+1", "above_valence_band_eV": 3.55, "below_conduction_band_eV": 0.42}, {"charges": "+1/0", "above_valence_band_eV": null, "below_conduction_band_eV": null}], "formation_energy_with_fermi_level_at_valence_band_top_eV": {"+2": 2.06, "+1": 5.61, "0": null}, "formation_energy_with_fermi_level_in_mid_gap_eV": 6.03, "growth_for_these_energies": {"favours_the_defect": "most", "chemical_potentials_from_elements_at_0_K_eV": {"Ba": -0.55}, "in_equilibrium_with": ["solid Ti₂O from the Materials Project", "solid Ba₂TiO₄ from the Materials Project"]}, "opposite_growth": {"chemical_potentials_from_elements_at_0_K_eV": {"Ba": -5.82}, "in_equilibrium_with": ["O₂ gas at 1000 K and 1 bar", "solid Ba₄Ti₁₃O₃₀ from the Materials Project"], "adds_to_formation_energy_eV": 5.26}, "unpaired_electrons": {"+2": 0, "+1": 1}}, "structure": {"cell": {"a": 5.68, "c": 6.994}, "sites": [["Ba", "3a", 0, 0, 0], ["Ti", "3a", 0, 0, 0.4865], ["O", "9b", 0.1635, 0.8365, 0.3496]], "relaxed_in": "r²SCAN", "starting_structure": "a measured one from the Crystallography Open Database"}, "ground_state": {"method": "r²SCAN", "program": "our DFT code", "energy_above_hull_meV_per_atom": 0, "magnetic_order": "none"}, "notes_on_the_results": {"notes": ["Aligned by the mean electrostatic potential, HSE06's valence-band top lies 0.71 eV below r²SCAN's, and its conduction-band bottom 0.42 eV above r²SCAN's, whose gap is 2.82 eV with the supercell's settings. Unless it is said below, a deep level stays put while those edges move, so its depth changes by that edge's shift.", "The formation energies and levels are from single points in our DFT code with r²SCAN, at the same k-point, on the structures that VASP relaxed: the perfect cell's and the defect's at a charge of +2, and also as the trapped electron distorts it. The elements' energies are our DFT code's too, as the chemical potentials are. The structures, the spins, the orbitals that decide which states count, the band masses, the changes in the larger supercell and the relaxation that follows a capture are VASP's. So are r²SCAN's own gap and band edges above, and the energy by which the perfect crystal traps a carrier, which therefore compares only roughly with the energies here.", "With r²SCAN, VASP also relaxed the states that are stable or nearly so in a larger supercell, of 130 atoms whose images lie 12.7 Å apart, and corrected them likewise. That changed their energies by −0.32 eV at +2 and −0.50 eV at +1 with the electron trapped. The results include those changes, while the structures, the relaxation that follows a capture and any other state's energy are the first cell's. Counting from the valence-band top, the first cell alone gave (+2/+1) at 3.72 eV; (+1/0) not settled. A still larger cell might move (+2/+1) and the formation energy by up to as much again, either way.", "At the level (+2/+1) the electron is localised on and around one Ti (one with 6 O neighbours), though it is at the point of spreading. Its energy is taken from the orbital that it fills, in the distorted cell with that orbital empty, since r²SCAN would spread it out, and moves with the conduction-band bottom from r²SCAN to HSE06. The level (+1/0) isn't given: a further electron may well be held like the one before it, but this method can't show how deeply. It isn't known whether the defect can turn negative.", "At a charge of +2, it has 5 O at 2.27 to 2.76 Å and 1 Ti at 2.75 Å, and one O atom has moved 0.9 Å away from it. At a charge of +1 the defect has the localised electron. 43% of its orbital is on one Ti, with 31% in all on two more Ti nearby. The first Ti's 6 bonds to O, of 1.79 to 2.71 Å, change by between −0.06 and +0.07 Å.", "From its element at 0 K, whatever else that would form, it costs 0.55 eV less.", "At a charge of +1 the defect can capture a hole from the valence-band top, which frees 3.55 eV. Its luminescence isn't settled, since no structure was found in which the atoms are at rest and the carrier is still tightly trapped in the same way. The hole is taken from its band's edge, though by this method it first traps itself in this crystal, by 0.29 eV, which would lower the zero-phonon line by as much.", "A separate search, for the crystal's doping limits, found this defect lower in the first supercell, with a formation energy at the valence-band top of 1.17 eV at a charge of +3 (for a charged state, that is VASP's energy plus the two codes' difference in this study). So which charges are stable isn't settled, nor is any level or energy that this undercuts. By this method an electron also traps itself in the perfect crystal, by 0.27 eV, so no more than the rest of its depth binds it to the defect.", "These numbers aren't settled, and are only for information. The charges that came out stable are +2, +1 and 0. With the Fermi level at the valence-band top, the formation energy came out at 9.55 eV or less at a charge of 0. A bound isn't a run's energy, but that of the next charge with a weakly bound carrier added."]}, "run_times": {"this_property": ["Our DFT code, r²SCAN single point, 5 runs: from 6 s (5 atoms, 128 k-points) to 36 s (61 atoms, 1 k-point, charged cell) on 4 vCPUs, summing to 90 s.", "Our DFT code, HSE06 single point with band energies (5 atoms, 128 k-points, bands at 2 k-points): 14 s on 16 vCPUs (AMD EPYC).", "Our DFT code, r²SCAN single point with band energies, 2 runs (5 atoms, 250 k-points): 6 s (bands at 4 k-points) and 11 s (bands at 22 k-points) on 4 vCPUs.", "Our DFT code, r²SCAN DFPT Γ-point phonons, permittivity and Born charges with their ground state (5 atoms, 128 k-points, 128-point k-mesh for the density and further k-points of its own for the field's response): 19 s on 4 vCPUs (AMD EPYC).", "pydefect, finite-size charge corrections, 20 runs: 2 to 4 s each on 4 vCPUs, summing to 56 s.", "Its runs, timed or not, include those on the perfect crystal, and any on an element, but not those behind its hull of competing phases."]}}